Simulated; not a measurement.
{"material": "amorphous SiO₂/largely crystalline HfO₂ with an oxide layer of 75% Dy and 25% Gd", "family": "dipole layers between amorphous silica and largely crystalline hafnia", "design": {"dopant": "Gd", "codopant": "Dy", "share": 75}, "added_cations_1e14_per_cm2": {"Dy": 5.44, "Gd": 1.81}, "method": "Learned potentials made this structure. NEP89 quenched the two films, and PET-MAD relaxed them, and then, with every mass set to 25 u, melted the middle of the stack at 5000 K, held it at 3200 K for 4.5 ps, cooled it to 1400 K in 9 ps and then to 100 K, and relaxed it. r²SCAN in VASP at 420 eV (PAW, Γ point, dipole correction) then relaxed it for up to 12 steps, towards 0.12 eV/Å. Atoms tagged 0 stayed where the potentials put them, and those tagged 2 moved as one body. A threshold shift is the vacuum step of a blank, which is the same stack with a layer of HfO₂, less this stack's. The learned potential is poor for open 4f shells, so it melted Y in place of Dy, and only the DFT relaxation tells the two apart. There Dy is trivalent, with its 4f electrons held in the core, so their levels are left out of the gap. The learned potential is poor for open 4f shells, so it melted Y in place of Gd, and only the DFT relaxation tells the two apart. There Gd is trivalent, with its 4f electrons held in the core, so their levels are left out of the gap. Our DFT code has no PAW file of Eu, Gd or Yb with 4f in the core, so VASP calculated these cells. The undoped ones are our DFT code's.", "check_against_measurements": "This method missed its check: for six elements, differences between mean shifts were 0.32 V off, where 0.25 was allowed and predicting no change gives 0.44. That supports a large change's direction, and not its size. The other quantities are unchecked. Measured with Dy alone, in other stacks: about −0.25 V from a 1 nm cap, of which an unknown share reached the interface (Van Elshocht et al., Journal of Vacuum Science and Technology B 27, 209, 2009). Measured with Gd alone, in other stacks: about −0.35 V from a cap of unknown dose, though +0.11 V without the gate's silicon overlayer (Caraveo-Frescas et al., Applied Physics Letters, 2012).", "limits": "There is no silicon channel, gate metal or fixed charge, and the layer was put at the interface by hand. The potentials have no explicit long-range electrostatics. PET-MAD's energies favour large dipoles more than r²SCAN's do, so it probably exaggerates differences between layers. The slab's free faces can set its gap. The melt's height is fixed by an assumed volume for each oxide, which the added thickness mostly repeats.", "note": "This is one small glass. Its step scatters from glass to glass by 0.6 to 1.2 V, depending on the layer, so only the mean of many is a prediction. A state's shares are of its weight inside VASP's PAW spheres, and another division would give other shares.", "caution": "Some of these results are doubtful; see the notes after them.", "zero_of_the_shifts": "The blank only adds HfO₂ to HfO₂, which should shift nothing, yet its vacuum step lies 0.26 ± 0.05 V from that of the stack with no layer, for an unknown cause. So the zero of these shifts is unsure by about that much, and those from the blank were mostly more negative than the measured ones.", "threshold_shift_of_all_cells_V": {"mean": -0.451, "standard_error": 0.075, "cells": 128, "mean_from_the_stack_with_no_layer": -0.186}, "r2SCAN": {"vacuum_step_hafnia_less_silica_eV": -1.674, "slab_gap_eV": 4.128, "highest_filled_state_shares": {"O": 0.89, "Si": 0.0, "Hf": 0.07, "Gd": 0.02, "Dy": 0.02}, "lowest_empty_state_shares": {"O": 0.16, "Si": 0.0, "Hf": 0.84, "Gd": 0.0, "Dy": 0.0}, "threshold_shift_V": -0.103, "largest_force_left_eV_per_angstrom": 0.114, "dopants": {"Dy": {"effective_coordination_number": 5.11, "oxygen_bond_angstrom": 2.272, "share_of_its_oxygens_on_Si": 0.52, "share_of_its_oxygens_on_Hf": 0.56}, "Gd": {"effective_coordination_number": 4.71, "oxygen_bond_angstrom": 2.237, "share_of_its_oxygens_on_Si": 0.6, "share_of_its_oxygens_on_Hf": 0.5}}, "Si_O_Si_bridges": 39, "oxygens_on_one_Si": 18, "O_O_bonds": 0}, "structure_from_the_learned_potentials": {"cell_angstrom": [10.5, 10.5, 30.0], "elements": "O O Si O Si Si Si O O O O Si O O O O O O O Si O Si O Si O Si Si O O Si O Si O O O O O Si O O Si O Si Si O O Si O O O O Si Si O O O Si O Si O O O O O O O O Si O Si Si O O O O O Hf O O Hf Hf Hf O O Hf O O O O O Hf O O Hf Hf Hf Hf O O O O O Hf O Hf O O O Hf O O O O O O O Hf Hf Hf Hf Hf O Hf Hf O O O O O O Hf O O Hf O O O Hf O O Hf O O O O Gd O O O Dy Dy O Gd Dy O O Dy O O O O O Dy Dy", "tags": "10101110010010010110101010010010010000111011101000000100111001110110001011212111111121122221121212111121122121122222111111212111111121111221111111111111111111111111", "positions_angstrom": [[4.712, 2.763, 12.085], [4.858, 1.587, 7.848], [5.111, 7.047, 9.728], [4.294, 5.002, 6.927], [9.869, 3.984, 14.427], [3.313, 2.147, 11.653], [10.09, 5.815, 16.792], [9.667, 4.363, 6.331], [8.791, 8.791, 8.474], [10.3, 2.708, 15.247], [9.619, 6.216, 7.994], [8.195, 3.984, 6.952], [4.469, 6.43, 11.035], [8.882, 0.385, 5.38], [7.023, 5.058, 6.596], [10.282, 3.886, 10.363], [2.601, 3.229, 6.115], [0.046, 4.085, 12.962], [8.211, 2.336, 11.089], [2.325, 1.642, 6.216], [9.602, 7.34, 17.181], [7.65, 1.052, 6.226], [2.936, 9.293, 14.126], [9.894, 7.629, 8.731], [4.799, 9.533, 12.371], [5.708, 5.776, 7.184], [1.197, 8.036, 6.455], [9.994, 7.379, 12.908], [0.794, 8.129, 8.052], [0.125, 5.529, 6.901], [5.983, 8.372, 10.257], [8.999, 10.402, 8.48], [2.305, 1.253, 7.819], [4.946, 4.656, 15.754], [0.942, 1.291, 5.473], [7.701, 0.554, 7.778], [5.988, 5.991, 8.771], [3.509, 1.893, 8.726], [7.134, 0.009, 11.458], [7.002, 8.163, 12.746], [4.754, 5.734, 14.534], [0.524, 9.231, 5.602], [6.289, 9.129, 11.691], [3.899, 10.429, 13.475], [8.241, 4.057, 14.119], [8.339, 3.732, 8.549], [0.84, 4.208, 11.577], [3.242, 3.494, 8.735], [4.696, 9.592, 7.292], [5.389, 7.23, 6.522], [7.774, 2.646, 6.173], [4.857, 0.524, 6.591], [4.173, 8.086, 7.199], [7.838, 4.782, 11.137], [3.883, 7.493, 8.693], [3.593, 0.827, 5.607], [8.666, 3.734, 10.19], [4.535, 2.456, 17.385], [0.451, 7.199, 11.608], [1.544, 5.079, 7.561], [6.196, 0.616, 5.692], [9.58, 0.332, 12.598], [2.104, 3.226, 11.537], [10.015, 7.39, 10.31], [0.556, 6.672, 5.834], [9.334, 0.353, 9.967], [1.279, 5.787, 11.476], [10.387, 0.167, 5.96], [2.803, 8.039, 6.339], [2.924, 4.26, 7.33], [8.631, 0.7, 11.379], [10.269, 0.291, 7.57], [5.136, 2.638, 21.186], [8.557, 1.0, 21.839], [6.154, 4.444, 22.796], [2.035, 9.548, 17.876], [1.879, 6.19, 23.773], [5.109, 6.099, 21.264], [10.275, 5.367, 15.24], [1.476, 6.237, 19.433], [5.277, 6.077, 19.01], [5.96, 9.524, 19.007], [7.685, 6.349, 15.248], [8.569, 7.875, 21.744], [9.564, 0.941, 23.551], [3.106, 0.959, 20.005], [5.036, 9.508, 17.124], [6.152, 0.943, 22.804], [8.35, 2.691, 23.898], [3.208, 7.942, 23.735], [7.042, 6.196, 22.178], [4.746, 0.726, 14.579], [1.787, 4.555, 20.27], [1.879, 9.687, 23.777], [3.986, 7.873, 21.728], [7.042, 2.692, 22.179], [1.522, 2.565, 19.932], [8.348, 6.185, 23.894], [7.349, 6.222, 20.062], [0.02, 8.729, 19.312], [4.902, 7.941, 19.635], [6.165, 6.387, 17.3], [9.566, 4.442, 23.538], [6.327, 0.934, 18.468], [5.561, 2.723, 19.088], [3.204, 0.939, 23.724], [0.127, 2.683, 22.835], [3.244, 5.764, 13.988], [7.042, 9.693, 22.182], [8.518, 4.464, 21.733], [2.81, 6.157, 22.0], [8.347, 9.687, 23.904], [0.126, 6.189, 22.838], [0.126, 9.687, 22.846], [6.151, 7.943, 22.805], [0.839, 4.436, 24.611], [4.037, 4.442, 21.876], [4.085, 0.931, 21.886], [5.67, 1.014, 16.332], [8.574, 4.472, 19.553], [7.023, 4.737, 16.318], [9.945, 2.962, 19.58], [9.564, 7.942, 23.547], [8.759, 7.832, 19.632], [3.206, 4.443, 23.723], [2.378, 7.876, 20.286], [1.873, 2.709, 18.097], [2.747, 9.724, 21.906], [9.474, 0.403, 17.96], [7.499, 2.609, 20.149], [0.166, 9.111, 17.089], [5.22, 9.86, 21.095], [0.839, 0.942, 24.62], [9.05, 1.081, 19.775], [7.218, 10.378, 15.787], [0.471, 0.75, 20.35], [9.934, 6.079, 19.722], [1.878, 2.688, 23.771], [0.838, 7.936, 24.618], [7.753, 9.766, 20.234], [1.82, 9.79, 19.861], [6.703, 4.244, 18.449], [5.884, 5.338, 13.411], [2.699, 2.69, 21.895], [7.437, 8.456, 18.211], [6.613, 3.466, 12.525], [1.255, 8.152, 15.734], [2.888, 0.947, 12.691], [4.263, 4.309, 19.44], [6.821, 8.178, 16.044], [3.077, 4.179, 17.232], [3.363, 6.347, 18.051], [8.9, 1.296, 16.031], [3.436, 7.401, 12.584], [3.491, 1.367, 10.225], [1.015, 5.539, 17.539], [8.008, 6.326, 13.099], [4.931, 7.326, 15.017], [8.902, 4.833, 17.426], [10.056, 10.069, 15.461], [7.008, 2.607, 16.132], [1.583, 8.319, 11.862], [0.544, 9.373, 13.692], [3.282, 8.193, 16.41]]}, "structure_after_r2SCAN": {"cell_angstrom": [10.5, 10.5, 30.0], "elements": "O O Si O Si Si Si O O O O Si O O O O O O O Si O Si O Si O Si Si O O Si O Si O O O O O Si O O Si O Si Si O O Si O O O O Si Si O O O Si O Si O O O O O O O O Si O Si Si O O O O O Hf O O Hf Hf Hf O O Hf O O O O O Hf O O Hf Hf Hf Hf O O O O O Hf O Hf O O O Hf O O O O O O O Hf Hf Hf Hf Hf O Hf Hf O O O O O O Hf O O Hf O O O Hf O O Hf O O O O Gd O O O Dy Dy O Gd Dy O O Dy O O O O O Dy Dy", "tags": "10101110010010010110101010010010010000111011101000000100111001110110001011212111111121122221121212111121122121122222111111212111111121111221111111111111111111111111", "positions_angstrom": [[4.566, 2.662, 12.183], [4.858, 1.587, 7.848], [5.104, 7.03, 9.722], [4.294, 5.002, 6.927], [9.822, 3.854, 14.309], [3.2, 2.045, 11.658], [10.041, 5.674, 16.596], [9.667, 4.363, 6.331], [8.791, 8.791, 8.474], [10.398, 2.59, 15.058], [9.619, 6.216, 7.994], [8.195, 3.984, 6.952], [4.444, 6.408, 11.018], [8.882, 0.385, 5.38], [7.023, 5.058, 6.596], [10.264, 3.8, 10.247], [2.601, 3.229, 6.115], [-0.19, 4.04, 12.783], [8.174, 2.262, 11.015], [2.325, 1.642, 6.216], [9.57, 7.18, 17.054], [7.65, 1.052, 6.226], [2.894, 9.169, 14.063], [9.894, 7.629, 8.731], [4.756, 9.455, 12.317], [5.708, 5.776, 7.184], [1.197, 8.036, 6.455], [9.963, 7.344, 12.846], [0.794, 8.129, 8.052], [0.125, 5.529, 6.901], [6.02, 8.313, 10.266], [8.999, 10.402, 8.48], [2.305, 1.253, 7.819], [4.922, 4.422, 15.537], [0.942, 1.291, 5.473], [7.701, 0.554, 7.778], [5.988, 5.991, 8.771], [3.509, 1.893, 8.726], [7.119, -0.054, 11.499], [6.949, 8.087, 12.796], [4.68, 5.492, 14.332], [0.524, 9.231, 5.602], [6.266, 9.06, 11.71], [3.81, 10.322, 13.386], [8.165, 3.816, 14.157], [8.339, 3.732, 8.549], [0.762, 4.125, 11.493], [3.242, 3.494, 8.735], [4.696, 9.592, 7.292], [5.389, 7.23, 6.522], [7.774, 2.646, 6.173], [4.857, 0.524, 6.591], [4.173, 8.086, 7.199], [7.813, 4.69, 11.126], [3.883, 7.493, 8.693], [3.593, 0.827, 5.607], [8.645, 3.675, 10.158], [4.449, 2.294, 17.161], [0.432, 7.116, 11.565], [1.544, 5.079, 7.561], [6.196, 0.616, 5.692], [9.537, 0.37, 12.626], [1.979, 3.099, 11.555], [9.974, 7.348, 10.299], [0.556, 6.672, 5.834], [9.34, 0.289, 9.986], [1.228, 5.691, 11.424], [10.387, 0.167, 5.96], [2.803, 8.039, 6.339], [2.924, 4.26, 7.33], [8.603, 0.655, 11.368], [10.269, 0.291, 7.57], [5.122, 2.415, 20.902], [8.518, 0.793, 21.526], [6.134, 4.234, 22.47], [1.986, 9.371, 17.677], [1.859, 5.98, 23.447], [5.088, 5.908, 20.97], [10.209, 5.274, 15.036], [1.445, 6.008, 19.189], [5.217, 5.864, 18.731], [5.914, 9.31, 18.719], [7.655, 6.204, 15.054], [8.551, 7.674, 21.427], [9.544, 0.732, 23.225], [3.046, 0.745, 19.739], [4.975, 9.337, 16.856], [6.132, 0.734, 22.477], [8.33, 2.482, 23.571], [3.189, 7.732, 23.408], [7.022, 5.986, 21.852], [4.633, 0.702, 14.43], [1.705, 4.329, 20.013], [1.859, 9.478, 23.45], [3.959, 7.66, 21.422], [7.022, 2.483, 21.852], [1.477, 2.359, 19.662], [8.328, 5.976, 23.567], [7.313, 6.048, 19.76], [-0.068, 8.622, 19.098], [4.842, 7.733, 19.311], [6.048, 6.234, 17.014], [9.546, 4.232, 23.212], [6.196, 0.73, 18.255], [5.515, 2.56, 18.812], [3.185, 0.73, 23.398], [0.108, 2.474, 22.508], [3.169, 5.456, 13.794], [7.022, 9.484, 21.855], [8.489, 4.264, 21.422], [2.8, 5.938, 21.684], [8.328, 9.478, 23.578], [0.107, 5.98, 22.511], [0.106, 9.478, 22.52], [6.132, 7.734, 22.479], [0.819, 4.227, 24.285], [4.038, 4.232, 21.568], [4.065, 0.719, 21.576], [5.607, 0.845, 16.149], [8.552, 4.288, 19.273], [6.969, 4.576, 16.101], [9.904, 2.778, 19.294], [9.544, 7.732, 23.22], [8.71, 7.638, 19.287], [3.187, 4.234, 23.397], [2.322, 7.67, 20.004], [1.804, 2.5, 17.831], [2.724, 9.51, 21.611], [9.393, 0.249, 17.68], [7.466, 2.421, 19.832], [0.122, 8.946, 16.896], [5.18, 9.63, 20.804], [0.819, 0.732, 24.294], [9.017, 0.912, 19.488], [7.113, 10.244, 15.469], [0.417, 0.583, 20.085], [9.898, 5.889, 19.446], [1.858, 2.479, 23.445], [0.818, 7.726, 24.292], [7.698, 9.551, 19.924], [1.748, 9.593, 19.645], [6.628, 4.109, 18.206], [5.872, 5.179, 13.253], [2.69, 2.486, 21.596], [7.386, 8.29, 17.873], [6.559, 3.249, 12.501], [1.213, 7.945, 15.592], [2.731, 0.774, 12.598], [4.22, 4.107, 19.25], [6.709, 8.041, 15.702], [2.968, 3.946, 16.899], [3.285, 6.088, 17.823], [8.86, 1.146, 15.702], [3.382, 7.264, 12.593], [3.49, 1.344, 10.213], [0.961, 5.33, 17.304], [7.994, 6.222, 12.938], [4.772, 7.114, 14.756], [8.842, 4.681, 17.188], [9.998, 9.854, 15.271], [6.936, 2.425, 16.034], [1.588, 8.215, 11.779], [0.554, 9.339, 13.533], [3.216, 7.97, 16.305]]}, "notes_on_the_results": {"known_limit": "Where our DFT code holds a lanthanide's 4f shell in the core, it uses pslibrary's PAW files with an added f projector. That projector was set by agreement with VASP, so a repeat in VASP isn't wholly independent. "}, "run_times": ["melt and quench of 2 cells with the learned potential PET-MAD, 64 runs (164 atoms): 3,601 to 6,739 s each on 4 vCPUs (AMD EPYC).", "r²SCAN relaxation in VASP, 128 runs (164 atoms): 1,107 to 6,938 s each on 16 vCPUs (AMD EPYC, Intel Xeon).", "HSE06 single point in VASP, 4 runs (164 atoms): 1,391 to 2,169 s each on 16 vCPUs (AMD EPYC, Intel Xeon)."]}